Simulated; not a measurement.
{"formula": "Ba6Ni5O15", "space_group": "R32", "property": "phonon spectrum", "method": {"name": "harmonic phonons by finite displacements in r²SCAN+U", "program": "The DFT code for the forces and phonopy 4.13 for the interpolation, with our own scripts for the force constants and sums", "known_error": "In our tests of r²SCAN on magnetic insulators, mostly with a U, the highest optical frequency at Γ, without any longitudinal shift, was typically 1% from the measured one and at worst 35% (17 crystals), and the entropy, which lacks the spins' part, up to 22% too low (4)."}, "notes": ["The force constants are from frozen waves at 4 distinct wavevectors, on a superlattice that is at least 14 Å across.", "The LO–TO splitting is from Born charges and ε∞ found by perturbation theory with PBEsol+U, on the crystal as relaxed in PBEsol+U, with a U of 6.2 eV on Ni, so the longitudinal modes and the highest frequency are less sure than the rest.", "The optical frequencies at Γ are without the shift of the longitudinal modes.", "The sums over the modes are given whether or not the crystal survives to each temperature, and leave out anharmonicity, thermal expansion and the spins' part.", "An instability between the calculated wavevectors could be missed, as could a weak one to a uniform strain.", "The Debye temperature is that of a Debye spectrum with the same mean frequency, and can lie far from the usual one, which rests on the sound waves.", "The dispersion's lines are in the reciprocal axes of the conventional cell, and run from Γ up to the wave that doubles the primitive cell. A point with * is interpolated, which is least sure for the lowest branches, and can make a real mode imaginary. At ζ = 0 the longitudinal modes have their shift for that direction.", "Wavevectors q are in the reciprocal axes of the conventional cell.", "The remaining notes are on the crystal's structure and ground state.", "In our tests on oxides of divalent Mn or Ni, the gap in r²SCAN with a U was mostly too narrow, by up to 1.8 eV.", "r²SCAN+U can choose the wrong magnetic order, or give one to a crystal that really has none."], "caution": "The crystal's structure or ground state is in some doubt; see the notes after the results.", "values": {"has_imaginary_modes": false, "highest_frequency_cm-1": 664, "optical_frequencies_at_gamma_cm-1": [71, 71, 76, 85, 85, 87, 94, 103, 103, 104, 112, 115, 115, 128, 129, 129, 144, 144, 158, 158, 161, 163, 163, 166, 178, 178, 195, 198, 198, 238, 242, 271, 271, 275, 307, 307, 319, 334, 355, 355, 384, 384, 399, 399, 404, 404, 410, 417, 422, 422, 439, 439, 445, 445, 469, 487, 487, 487, 505, 552, 555, 555, 570, 570, 584, 598, 600, 600, 609, 609, 616, 616, 628, 638, 653], "highest_longitudinal_frequency_at_gamma_cm-1": 656, "frequencies_at_zone_boundary_cm-1": {"q = (1/2, 0, 1/2)": [57, 62, 64, 64, 72, 80, 87, 88, 93, 97, 99, 105, 106, 108, 116, 116, 119, 123, 132, 139, 147, 152, 153, 156, 161, 167, 174, 178, 189, 189, 210, 211, 239, 240, 255, 256, 314, 323, 326, 328, 338, 348, 349, 367, 380, 388, 397, 399, 404, 406, 420, 422, 430, 440, 445, 447, 455, 462, 485, 487, 490, 507, 557, 559, 562, 565, 571, 587, 591, 594, 600, 612, 612, 630, 634, 643, 651, 653], "q = (0, 1/2, 1)": [62, 70, 71, 72, 76, 79, 82, 86, 86, 88, 92, 97, 102, 102, 112, 120, 122, 123, 132, 144, 148, 149, 158, 159, 166, 168, 176, 181, 186, 189, 196, 201, 238, 246, 274, 287, 289, 303, 308, 311, 340, 355, 366, 374, 385, 397, 399, 402, 407, 413, 420, 421, 423, 430, 440, 442, 442, 475, 477, 483, 487, 512, 554, 556, 563, 566, 571, 593, 594, 599, 600, 609, 616, 626, 630, 635, 653, 664], "q = (0, 0, 3/2)": [70, 70, 73, 73, 74, 80, 85, 93, 93, 96, 96, 105, 109, 109, 111, 115, 115, 128, 128, 134, 142, 142, 145, 165, 170, 170, 176, 179, 179, 202, 206, 214, 214, 230, 257, 257, 310, 326, 326, 330, 344, 351, 351, 378, 387, 387, 396, 396, 403, 403, 420, 420, 433, 433, 440, 440, 454, 461, 483, 485, 485, 505, 556, 556, 556, 568, 568, 587, 587, 592, 610, 621, 621, 635, 641, 641, 649, 650]}, "dispersion_cm-1": {"(ζ, 0, 0)": {"ζ = 0": [0, 0, 0, 71, 72, 76, 85, 85, 87, 94, 103, 104, 105, 111, 115, 115, 128, 129, 131, 144, 149, 158, 159, 161, 163, 166, 177, 178, 195, 198, 198, 233, 238, 242, 271, 272, 275, 307, 307, 319, 334, 355, 356, 384, 384, 399, 402, 404, 404, 410, 417, 422, 422, 439, 440, 445, 446, 469, 487, 487, 487, 505, 552, 555, 555, 570, 571, 584, 598, 600, 600, 609, 614, 616, 628, 638, 653, 656], "ζ = 3/4*": [60, 65, 66, 70, 72, 81, 81, 88, 88, 92, 94, 101, 102, 109, 113, 121, 122, 127, 132, 133, 141, 149, 153, 167, 168, 172, 173, 180, 187, 191, 196, 201, 238, 247, 277, 284, 289, 302, 309, 311, 341, 357, 363, 376, 380, 397, 401, 402, 408, 411, 418, 421, 425, 430, 438, 442, 444, 474, 478, 482, 488, 512, 556, 557, 560, 565, 569, 588, 595, 598, 603, 616, 622, 624, 633, 635, 654, 658], "ζ = 3/2": [62, 70, 71, 72, 76, 79, 82, 86, 86, 88, 92, 97, 102, 102, 112, 120, 122, 123, 132, 144, 148, 149, 158, 159, 166, 168, 176, 181, 186, 189, 196, 201, 238, 246, 274, 287, 289, 303, 308, 311, 340, 355, 366, 374, 385, 397, 399, 402, 407, 413, 420, 421, 423, 430, 440, 442, 442, 475, 477, 483, 487, 512, 554, 556, 563, 566, 571, 593, 594, 599, 600, 609, 616, 626, 630, 635, 653, 664]}, "(ζ, ζ, 0)": {"ζ = 0": [0, 0, 0, 71, 72, 76, 85, 85, 87, 94, 103, 104, 105, 111, 115, 115, 128, 129, 131, 144, 149, 158, 159, 161, 163, 166, 177, 178, 195, 198, 198, 233, 238, 242, 271, 272, 275, 307, 307, 319, 334, 355, 356, 384, 384, 399, 402, 404, 404, 410, 417, 422, 422, 439, 440, 445, 446, 469, 487, 487, 487, 505, 552, 555, 555, 570, 571, 584, 598, 600, 600, 609, 614, 616, 628, 638, 653, 656], "ζ = 1/3*": [48, 58, 70, 72, 74, 79, 84, 88, 89, 93, 96, 99, 103, 108, 111, 114, 122, 123, 131, 132, 144, 147, 154, 160, 170, 177, 179, 181, 187, 191, 198, 214, 238, 246, 273, 283, 285, 304, 309, 313, 338, 355, 363, 375, 383, 397, 400, 402, 408, 412, 419, 422, 423, 433, 438, 442, 444, 476, 478, 484, 487, 511, 554, 556, 564, 564, 571, 592, 593, 598, 600, 610, 617, 623, 633, 634, 651, 664], "ζ = 1/2": [62, 70, 71, 72, 76, 79, 82, 86, 86, 88, 92, 97, 102, 102, 112, 120, 122, 123, 132, 144, 148, 149, 158, 159, 166, 168, 176, 181, 186, 189, 196, 201, 238, 246, 274, 287, 289, 303, 308, 311, 340, 355, 366, 374, 385, 397, 399, 402, 407, 413, 420, 421, 423, 430, 440, 442, 442, 475, 477, 483, 487, 512, 554, 556, 563, 566, 571, 593, 594, 599, 600, 609, 616, 626, 630, 635, 653, 664]}, "(0, 0, ζ)": {"ζ = 0": [0, 0, 0, 71, 71, 78, 85, 85, 87, 94, 103, 103, 110, 115, 115, 122, 128, 129, 129, 144, 144, 158, 158, 161, 163, 163, 178, 178, 195, 198, 198, 213, 238, 242, 271, 271, 282, 307, 307, 319, 334, 355, 355, 384, 384, 399, 399, 404, 404, 410, 418, 422, 422, 439, 439, 445, 445, 487, 487, 487, 498, 505, 555, 555, 570, 570, 581, 598, 600, 600, 606, 609, 609, 616, 616, 638, 646, 653], "ζ = 3/4*": [48, 49, 66, 74, 75, 78, 84, 85, 86, 96, 96, 101, 110, 113, 113, 125, 126, 126, 132, 142, 149, 149, 151, 152, 168, 171, 173, 178, 181, 188, 194, 200, 238, 244, 267, 272, 308, 311, 313, 317, 340, 353, 356, 379, 380, 384, 396, 400, 405, 407, 416, 427, 430, 439, 441, 444, 448, 466, 482, 483, 488, 514, 556, 558, 565, 565, 569, 585, 598, 601, 604, 609, 625, 629, 630, 635, 648, 658], "ζ = 3/2": [70, 70, 73, 73, 74, 80, 85, 93, 93, 96, 96, 105, 109, 109, 111, 115, 115, 128, 128, 134, 142, 142, 145, 165, 170, 170, 176, 179, 179, 202, 206, 214, 214, 230, 257, 257, 310, 326, 326, 330, 344, 351, 351, 378, 387, 387, 396, 396, 403, 403, 420, 420, 433, 433, 440, 440, 454, 461, 483, 485, 485, 505, 556, 556, 556, 568, 568, 587, 587, 592, 610, 621, 621, 635, 641, 641, 649, 650]}}, "density_of_states": {"bin_width_cm-1": 40, "percent_of_modes": [0, 7, 13, 9, 9, 4, 3, 4, 5, 6, 9, 5, 5, 3, 8, 7, 3]}, "mean_frequency_cm-1": 323, "mean_frequency_by_element_cm-1": {"Ba": 106, "Ni": 320, "O": 410}, "debye_temperature_of_the_mean_frequency_K": 619, "widest_gap_cm-1": 38, "branch_groups": [{"branches": 61, "range_cm-1": [0, 498], "kinetic_energy_percent": {"O": 51, "Ba": 29, "Ni": 19}}, {"branches": 1, "range_cm-1": [505, 514], "kinetic_energy_percent": {"O": 67, "Ni": 32}}, {"branches": 16, "range_cm-1": [552, 664], "kinetic_energy_percent": {"O": 82, "Ni": 18}}], "zero_point_energy_meV_per_atom": 60.0, "vibrational_free_energy_meV_per_atom": {"50 K": 60, "100 K": 57, "200 K": 46, "298 K": 26, "600 K": -70, "1000 K": -255}, "vibrational_entropy_J_per_K_mol_atoms": {"50 K": 2.1, "100 K": 6.7, "200 K": 15.4, "298 K": 22.6, "600 K": 37.9, "1000 K": 50.1}, "isochoric_heat_capacity_J_per_K_mol_atoms": {"50 K": 4.3, "100 K": 9.3, "200 K": 16.1, "298 K": 19.8, "600 K": 23.4, "1000 K": 24.4}, "isochoric_specific_heat_at_298_K_J_per_g_K": 0.379, "mean_on_site_force_constant_N_per_m": {"Ba": 105, "Ni": 472, "O": 182}, "rms_displacement_along_one_axis_at_298_K_Å": {"Ba": 0.084, "Ni": 0.07, "O": 0.088}, "rms_displacement_along_one_axis_at_0_K_Å": {"Ba": 0.036, "Ni": 0.037, "O": 0.057}, "rms_displacement_by_axis_at_298_K_Å": {"Ba": {"c": 0.09, "perpendicular to c": 0.081}, "Ni": {"c": 0.071, "perpendicular to c": 0.07}, "O": {"c": 0.085, "perpendicular to c": 0.089}}}, "structure": {"cell": {"a": 9.937, "c": 12.726}, "sites": [["Ba", "9d", 0.6487, 0, 0], ["Ba", "9e", 0.3355, 0, 0.5], ["Ni", "3a", 0, 0, 0], ["Ni", "6c", 0, 0, 0.2099], ["Ni", "6c", 0, 0, 0.4049], ["O", "9e", 0.8564, 0, 0.5], ["O", "18f", 0.0076, 0.1499, 0.6865], ["O", "18f", 0.0141, 0.8596, 0.1239]], "relaxed_in": "r²SCAN+U (U = 2.4 eV on Ni)", "starting_structure": "a calculated one from the Materials Project"}, "ground_state": {"method": "r²SCAN+U", "program": "dft", "energy_above_hull_meV_per_atom": 0, "magnetic_order": "ferromagnetic", "kind_of_order_is_decided_in_this_method": false}, "notes_on_the_results": {"notes": ["The zone's boundary is listed only where a wave doubles the cell. The softest mode there has 78% of its kinetic energy on Ba, 11% on Ni and 10% on O, and moves the atoms mostly perpendicular to c. Ba moves furthest.", "The forces are those of its calculated ferromagnetic order at 0 K.", "The remaining notes are on the crystal's structure and ground state.", "The magnetic order is undecided, since the lowest states are too close to rank with confidence. The spins lie 7.1 Å or more apart and hardly couple, so they would be paramagnetic at all but the lowest temperatures."]}, "run_times": {"this_property": ["r²SCAN+U single point, 125 runs (spin-polarised): from 44 s (26 atoms, 128 k-points) to 4.2 min (52 atoms, 4×4×4 k-mesh) on 16 vCPUs (AMD EPYC), summing to 6.4 h.", "PBEsol+U single point, 2 runs (26 atoms, spin-polarised): 26 s (32 k-points) and 55 s (108 k-points) on 4 vCPUs (AMD EPYC).", "PBEsol+U relaxation (26 atoms, 32 k-points, spin-polarised, 7 steps): 20 s on 16 vCPUs (AMD EPYC).", "PBEsol+U single point with band energies, 3 runs (26 atoms, 108 k-points, spin-polarised): from 24 s (bands at 11 k-points) to 46 s (bands at 43 k-points) on 16 vCPUs (AMD EPYC), summing to 1.8 min.", "PBEsol+U DFPT permittivity and Born charges with their ground state (26 atoms, 80 k-points, 96-point k-mesh for the field's response in a reduced basis, spin-polarised): 9.3 min on 16 vCPUs (AMD EPYC).", "phonopy, phonon spectrum and thermal properties from given force constants (26 atoms): 6 s on 4 vCPUs (AMD EPYC).", "phonopy, phonon density of states from given force constants (26 atoms): 2 s on 4 vCPUs (Intel Xeon).", "phonopy, phonon dispersion from given force constants (26 atoms): 1 s on 4 vCPUs (AMD EPYC).", "Together these used 105 vCPU-hours."]}}